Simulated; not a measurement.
{"formula": "C10H14CoN8O2", "space_group": "C2/m", "property": "refractive index and optical absorption", "method": {"name": "r²SCAN+rVV10 by independent particles, moved to HSE06's gap, without excitons, local fields, phonons or spin–orbit coupling", "program": "dft", "known_error": "We have no test on magnets, and in our tests on 54 other crystals with direct gaps over 1.2 eV, it missed the refractive index measured below the gap by 3% on average."}, "notes": ["The onsets share the error of HSE06's gap. In our tests on 44 magnetic insulators of 3d metals, HSE06 missed the measured gap, mostly an edge of absorption, by 0.7 eV on average, and was usually too wide.", "The remaining notes are on the crystal's structure and ground state.", "Without a U, the gap in r²SCAN+rVV10 of a compound with moments on an open d shell can be several times too narrow.", "r²SCAN+rVV10 can choose the wrong magnetic order, or give one to a crystal that really has none."], "caution": "Some of these results are doubtful; see the notes after them.", "structure": {"cell": {"a": 12.808, "b": 7.33, "c": 8.014, "beta": 111.77}, "sites": [["Co", "2a", 0, 0, 0], ["C", "4i", 0.1796, 0, 0.3518], ["C", "4i", 0.1657, 0, 0.642], ["C", "4i", 0.3544, 0, 0.612], ["C", "8j", 0.1177, 0.3462, 0.9266], ["O", "4i", 0.0749, 0, 0.2796], ["N", "4i", 0.2323, 0, 0.5287], ["N", "4i", 0.3704, 0, 0.1437], ["N", "8j", 0.1091, 0.2011, 0.9806], ["H", "4i", 0.2334, 0, 0.2724], ["H", "4i", 0.2214, 0, 0.7823], ["H", "4i", 0.3895, 0, 0.5072], ["H", "8j", 0.1164, 0.3788, 0.3042], ["H", "8j", 0.1115, 0.1199, 0.615]], "relaxed_in": "r²SCAN+rVV10", "starting_structure": "a measured one from the Crystallography Open Database"}, "values": {"refractive_index_at_long_wavelengths": 1.61, "electronic_permittivity": 2.61, "refractive_index_at_589_nm": 1.63, "refractive_index_at_589_nm_by_polarisation": {"at 7° from a": 1.54, "nearly perpendicular to the ab plane": 1.59, "along b": 1.77}, "birefringence_at_long_wavelengths": 0.211, "birefringence_at_589_nm": 0.227, "abbe_number": 50, "onset_of_direct_absorption_at_1_per_μm_eV": 4.96, "onset_above_band_gap_eV": 0.66, "onset_of_direct_absorption_at_10_per_μm_eV": 6.02, "direct_absorption_at_589_nm_per_μm": 0, "efficiency_of_an_ideal_solar_cell_0.5_μm_thick_by_direct_absorption_percent": 0.0}, "ground_state": {"method": "r²SCAN+rVV10", "program": "dft", "energy_above_hull_meV_per_atom": 232, "magnetic_order": "antiferromagnetic"}, "notes_on_the_results": {"notes": ["Every transition is moved up by 2.73 eV, which makes the least direct gap 4.31 eV, as in HSE06. That is also its band gap, to within 0.02 eV.", "The transition across r²SCAN+rVV10's least direct gap is forbidden or nearly so: its Kane energy 2|p|²/m is under 0.01 eV. The first transition at that point whose mean Kane energy is 1 eV or more lies 3.00 eV higher.", "Direct absorption that is under 1 per μm, but can still matter in a thick piece, begins at the least direct gap of 4.31 eV.", "Some polarisation reaches 1 per μm at 4.95 eV, but from 5.18 to 5.68 eV none does, and only at 5.93 eV do they all. The first polarisation lies along b and the last at 21° from c, 89° apart. In between, the strongest absorption falls back to 0.00 per μm, at 5.34 eV.", "Up to 11 eV, the mean ε₂, smoothed by 0.1 eV, has 5 peaks, of which the lowest in energy and the most prominent are 0.25 at 5.0 eV, 0.82 at 6.6 eV, 3.2 at 8.2 eV and 2.8 at 9.5 eV.", "The mean indices, the absorption, its onsets and the efficiency are from n and k averaged over the three principal polarisations, whose permittivities are the eigenvalues of the complex tensor. The electronic permittivity is the mean of those eigenvalues in the static limit, and so needn't be the mean index squared.", "The shift exceeds the gap that it corrects, so the strength of the absorption near the edge is uncertain. Where that absorption is strong, the index is uncertain too, even at long wavelengths. In a magnet one shift for all transitions is crude, and those within an ion's own shell, which colour many such crystals, are missing. Local fields would lower the index and the absorption most for light polarised perpendicular to its chains.", "A weaker band lies below the main absorption, and the onset at 1 per μm may be either's.", "The remaining notes are on the crystal's structure and ground state.", "Its volume ends 6% smaller than in the measured structure from which it began. The calculation leaves out thermal and zero-point expansion."]}, "run_times": {"this_property": ["HSE06 single point with band energies (70 atoms, 12 k-points, bands at 7 k-points, spin-polarised): 54 s on 32 vCPUs (AMD EPYC).", "r²SCAN+rVV10 single point with independent-particle optics (70 atoms, 72 k-points, 302 bands, k·p interpolation between the k-points, spin-polarised): 5.3 min on 16 vCPUs (AMD EPYC).", "r²SCAN+rVV10 single point with independent-particle optics (70 atoms, 72 k-points, 1 k-point for the optics, 101 empty bands, spin-polarised): 17 min on 32 vCPUs (AMD EPYC).", "Together these used 11 vCPU-hours."]}}